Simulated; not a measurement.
{"formula": "C8H8N4O2", "space_group": "P-1", "property": "refractive index and optical absorption", "method": {"name": "r²SCAN+rVV10 by independent particles, moved to HSE06's gap, without excitons, local fields, phonons or spin–orbit coupling", "program": "dft", "known_error": "In our tests on three crystals of molecules or rare-gas atoms the refractive index was 6 to 9% too high, partly because their relaxed cells are denser than the measured ones."}, "notes": ["Local fields, which are strong in a molecule or a molecular ion, would lower the index most along its bonds, and can halve the birefringence, though they hardly changed a carbonate's.", "The onsets rest on HSE06's gap, which is too narrow in such crystals, and leave out excitons, which lower a real edge and so take back much of that error, or reverse it. In our two tests, that gap lay 0.3 and 0.4 eV above the measured edge of absorption.", "Coordinates of k are in the reciprocal axes of the conventional cell.", "The remaining notes are on the crystal's structure and ground state.", "In a crystal of molecules, the gap in r²SCAN+rVV10 was typically 35 to 45% narrower than by G₀W₀ in our tests."], "values": {"refractive_index_at_long_wavelengths": 1.84, "electronic_permittivity": 3.4, "refractive_index_at_589_nm": 1.91, "refractive_index_at_589_nm_by_polarisation": {"at 22° from b": 1.53, "at 10° from a": 1.93, "at 44° from c": 2.21}, "birefringence_at_long_wavelengths": 0.571, "birefringence_at_589_nm": 0.675, "abbe_number": 16, "onset_of_direct_absorption_at_1_per_μm_eV": 3.8, "onset_above_band_gap_eV": 0.01, "onset_of_direct_absorption_at_10_per_μm_eV": 3.88, "direct_absorption_at_589_nm_per_μm": 0, "efficiency_of_an_ideal_solar_cell_0.5_μm_thick_by_direct_absorption_percent": 0.3}, "structure": {"cell": {"a": 6.483, "b": 7, "c": 9.654, "alpha": 105.18, "beta": 101.38, "gamma": 108.43}, "sites": [["C", "2i", 0.0854, 0.0242, 0.2931], ["C", "2i", 0.0634, 0.2667, 0.0024], ["C", "2i", 0.1482, 0.0845, 0.7833], ["C", "2i", 0.1703, 0.8421, 0.0762], ["C", "2i", 0.1565, 0.418, 0.1567], ["C", "2i", 0.1986, 0.6306, 0.3872], ["C", "2i", 0.2202, 0.2269, 0.9294], ["C", "2i", 0.2435, 0.9854, 0.2225], ["H", "2i", 0.0394, 0.2047, 0.4672], ["H", "2i", 0.2251, 0.6361, 0.6828], ["H", "2i", 0.2535, 0.477, 0.78], ["H", "2i", 0.2712, 0.0551, 0.7282], ["H", "2i", 0.2941, 0.8162, 0.0212], ["H", "2i", 0.4012, 0.3091, 0.9888], ["H", "2i", 0.4244, 0.0717, 0.2826], ["H", "2i", 0.4416, 0.2699, 0.5576], ["O", "2i", 0.1641, 0.1692, 0.4348], ["O", "2i", 0.1631, 0.725, 0.5032], ["N", "2i", 0.0397, 0.4829, 0.2528], ["N", "2i", 0.1958, 0.5946, 0.773], ["N", "2i", 0.3772, 0.5172, 0.2246], ["N", "2i", 0.3998, 0.646, 0.3646]], "relaxed_in": "r²SCAN+rVV10", "starting_structure": "a measured one from the Crystallography Open Database"}, "ground_state": {"method": "r²SCAN+rVV10", "program": "dft", "energy_above_hull_meV_per_atom": 235, "magnetic_order": "none"}, "notes_on_the_results": {"notes": ["Every transition is moved up by 0.79 eV, which makes the least direct gap 3.80 eV, as in HSE06. That is also its band gap, to within 0.02 eV.", "The transition across r²SCAN+rVV10's least direct gap, at the zone-boundary point k = (0.5, −0.5, 0.5), is allowed: its Kane energy 2|p|²/m is 1.20 eV, as a mean over polarisations.", "Some polarisation reaches 1 per μm at 3.80 eV, and at 4.69 eV all of them do, a spread of 0.89 eV. The first polarisation lies at 47° from c and the last at 18° from b, 82° apart.", "Up to 11 eV, the mean ε₂, smoothed by 0.1 eV, has 7 peaks, of which the lowest in energy and the most prominent are 3.5 at 4.1 eV, 4.7 at 4.8 eV, 3.6 at 5.9 eV and 1.5 at 8.8 eV.", "The remaining notes are on the crystal's structure and ground state.", "Its volume ends 6% smaller than in the measured structure from which it began. The calculation leaves out thermal and zero-point expansion."]}, "run_times": {"this_property": ["HSE06 single point with band energies (44 atoms, 18 k-points, bands at 7 k-points): 16 s on 16 vCPUs (AMD EPYC).", "r²SCAN+rVV10 single point with independent-particle optics (44 atoms, 60 k-points, 171 bands, k·p interpolation between the k-points): 30 s on 16 vCPUs (AMD EPYC).", "r²SCAN+rVV10 single point with independent-particle optics (44 atoms, 60 k-points, 1 k-point for the optics, 60 empty bands): 27 s on 16 vCPUs (AMD EPYC).", "Together these used 19 vCPU-minutes."]}}